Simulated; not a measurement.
{"formula": "RhGe", "space_group": "P2_13", "property": "optical response and colour of a metal", "method": {"name": "r²SCAN", "program": "dft", "known_error": "In our tests on 21 metals, its reflectance near 633 nm missed the measured one by 4 percentage points in the median, but by 19 to 28 in copper, TiN and AuAl₂, and in an earlier test by 38 in VN."}, "notes": ["The spectrum is that of independent particles, without local fields or spin–orbit coupling. The free electrons' damping isn't calculated, but taken as 0.1 eV. The transitions between bands are smeared by 0.1 eV, and their lifetimes, which would smooth peaks and dips, are left out.", "A reflectance is a flat surface's at normal incidence, and the colour is that of its mirror reflection in daylight. They and ε are means over polarisations. The film is free-standing and has that mean ε, and the sunlight is AM1.5G. The sphere is far smaller than the wavelength, and a value for a range is a mean over photon energy.", "The lowest plasmon is taken as the first energy at which ε₁ rises through zero with an ε₂ under 2, or under 5 if that zero is sharp. The strongest peak of energy loss can lie far higher. Over 8 eV ε₁ often grazes zero, so the plasmon can be many eV wide, and another zero could have counted. Its energy hasn't been tested against measurement.", "The remaining notes are on the crystal's structure and ground state.", "A real form can lie above another if it is made at high pressure or temperature. DFT can also misrank two forms, as r²SCAN puts rutile above anatase, and hcp Co above bcc."], "values": {"unscreened_plasma_energy_of_free_electrons_eV": 1.74, "lowest_plasmon_eV": 20.0, "interband_onset_eV": null, "reflectance_percent": {"450 nm": 54, "550 nm": 55, "633 nm": 46, "650 nm": 46}, "permittivity_at_633_nm": {"ε1": 19, "ε2": 15}, "interband_ε2": {"0.5 eV": 43, "0.75 eV": 50, "1 eV": 24, "1.25 eV": 11, "1.5 eV": 7.4, "2 eV": 15, "3 eV": 13, "5 eV": 12}, "colour_CIELAB": {"L*": 77, "a*": -5, "b*": 0, "C*": 5}, "sunlight_absorbed_by_an_opaque_piece_percent": 52, "daylight_through_a_10_nm_film_percent": 17, "absorption_of_a_small_sphere_in_water_um2_per_um3": {"400 to 700 nm": 10, "700 to 1350 nm": 5.0}, "mean_interband_ε2_from_800_to_2500_nm": 28}, "structure": {"cell": {"a": 4.906}, "sites": [["Rh", "4a", 0.1172, 0.1172, 0.1172], ["Ge", "4a", 0.8337, 0.8337, 0.8337]], "relaxed_in": "r²SCAN", "starting_structure": "a calculated one from the Materials Project"}, "ground_state": {"method": "r²SCAN", "program": "dft", "energy_above_hull_meV_per_atom": 66, "magnetic_order": "none"}, "notes_on_the_results": {"notes": ["The DFT code found the electrons' ground state again for the spectrum, with its own PAW datasets, at the structure that an earlier build had relaxed. The spectrum's ε₁ includes, at each photon energy, the part from the empty bands above those that are summed, and from the atoms' cores where their datasets allow that.", "The mean ε₁ first rises through zero at 0.20 eV, but with an ε₂ of 38 that is too damped to count as a plasmon. The lowest zero that is sharp, or has little loss, is the plasmon at 20.00 eV.", "Up to 8 eV, the mean ε₂ of the transitions between bands has local peaks of 56 at 0.6 eV, 27 at 2.3 eV and 15 at 5.6 eV. It is already over 1 at 0.3 eV, the lowest energy that is looked at, so no onset is given. A clear window, in which it stays under 1 just above the plasmon, is looked for only where the plasmon lies under 5 eV.", "Between 0.5 and 5 eV, a small sphere of it in water absorbs with its most prominent peak at 1.23 eV, where its cross-section for each volume is 8.0 μm² per μm³ and ε is 3.7 + 12i. By 5 eV that cross-section has risen further, to 32. The sphere's plasmon needs ε₁ near −3.5 and a small ε₂.", "ε₁ only grazes zero at the plasmon of 20.00 eV, so a small change in ε₁ would remove that crossing. At energies just above the plasmon it stays under 0.03, and it turns negative again at 20.17 eV. Its widest positive stretch after that is from 20.50 eV to the spectrum's end, at 24.00 eV.", "The remaining notes are on the crystal's structure and ground state.", "The crystal lies 66 meV per atom above another structure of this formula, a measured one (COD 9008941) in space group Pnma."]}, "run_times": {"this_property": ["r²SCAN single point with independent-particle optics (8 atoms, 500 k-points, 59 empty bands, k·p interpolation between the k-points): 53 s on 16 vCPUs (Intel Xeon)."]}}